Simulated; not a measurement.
{"formula": "CaHPO3·H2O", "space_group": "P2_1/c", "property": "shifts of the vibrations at Γ with pressure", "method": {"name": "harmonic modes at Γ, from force constants by displacements in r²SCAN+rVV10, in cells with 2% less and more volume, with the shape and atoms relaxed", "program": "The DFT code, with our own scripts for the modes and their slopes", "known_error": "In our tests on 14 insulators without moments, half of 62 measured slopes, all under 10 cm⁻¹ per GPa, were met within 0.4, and nine in ten within 1.1."}, "notes": ["A Grüneisen parameter is −d ln ν/d ln V, and a slope is that times the frequency over the bulk modulus, both at zero pressure and 0 K.", "In our tests, two codes' Grüneisen parameters differed by up to 0.15 for lines above 170 cm⁻¹, and mostly by up to 0.4 for those from 90 to 150, and none under 90 was compared. For a line near 90 cm⁻¹ that pressure softens fast, they were −5.9 and −4.4.", "Polar modes are taken at their transverse frequencies.", "The cell's angles change too, so the axes' changes needn't add up to the volume's.", "The remaining notes are on the crystal's structure and ground state.", "The gap in r²SCAN+rVV10 is typically 20 to 30% too narrow, by our tests."], "caution": "Some of these results are doubtful; see the notes after them.", "structure": {"cell": {"a": 7.52, "b": 6.67, "c": 7.904, "beta": 109.88}, "sites": [["Ca", "4e", 0.1075, 0.1333, 0.3486], ["H", "4e", 0.3132, 0.0549, 0.7182], ["H", "4e", 0.3955, 0.7311, 0.5146], ["H", "4e", 0.4984, 0.0888, 0.6749], ["P", "4e", 0.2272, 0.6391, 0.5119], ["O", "4e", 0.067, 0.704, 0.9556], ["O", "4e", 0.1803, 0.0211, 0.8635], ["O", "4e", 0.2616, 0.559, 0.7], ["O", "4e", 0.3604, 0.1032, 0.6244]], "relaxed_in": "r²SCAN+rVV10", "starting_structure": "a measured one from the Crystallography Open Database"}, "values": {"highest_mode_slope_cm-1_per_GPa": -17.2, "highest_mode_gruneisen_parameter": -0.24, "least_gruneisen_parameter_of_modes_from_50_cm-1": -2.2, "modes": [{"frequency_cm-1": 79, "symmetry": "Bg", "allowed_in": "Raman", "gruneisen_parameter": -2.2, "slope_cm-1_per_GPa": -3.7, "kinetic_energy_and_motion": "O 52%, Ca 26%, P 20%"}, {"frequency_cm-1": 94, "symmetry": "Ag", "allowed_in": "Raman", "gruneisen_parameter": -0.4, "slope_cm-1_per_GPa": -0.8, "kinetic_energy_and_motion": "O 68%, P 19%"}, {"frequency_cm-1": 106, "symmetry": "Bu", "allowed_in": "infrared", "gruneisen_parameter": 0.1, "slope_cm-1_per_GPa": 0.2, "kinetic_energy_and_motion": "O 75%"}, {"frequency_cm-1": 108, "symmetry": "Bg", "allowed_in": "Raman", "gruneisen_parameter": -0.5, "slope_cm-1_per_GPa": -1.2, "kinetic_energy_and_motion": "O 70%"}, {"frequency_cm-1": 109, "symmetry": "Au", "allowed_in": "infrared", "gruneisen_parameter": -0.4, "slope_cm-1_per_GPa": -0.9, "kinetic_energy_and_motion": "O 54%, Ca 39%"}, {"frequency_cm-1": 117, "symmetry": "Ag", "allowed_in": "Raman", "gruneisen_parameter": 0.0, "slope_cm-1_per_GPa": 0.1, "kinetic_energy_and_motion": "O 60%, Ca 34%"}, {"frequency_cm-1": 131, "symmetry": "Bg", "allowed_in": "Raman", "gruneisen_parameter": 1.3, "slope_cm-1_per_GPa": 3.7, "kinetic_energy_and_motion": "O 77%"}, {"frequency_cm-1": 137, "symmetry": "Ag", "allowed_in": "Raman", "gruneisen_parameter": 0.4, "slope_cm-1_per_GPa": 1.1, "kinetic_energy_and_motion": "Ca 47%, O 37%"}, {"frequency_cm-1": 140, "symmetry": "Au", "allowed_in": "infrared", "gruneisen_parameter": 0.9, "slope_cm-1_per_GPa": 2.8, "kinetic_energy_and_motion": "O 65%, Ca 22%"}, {"frequency_cm-1": 144, "symmetry": "Au", "allowed_in": "infrared", "gruneisen_parameter": 0.3, "slope_cm-1_per_GPa": 1.0, "kinetic_energy_and_motion": "O 63%, Ca 28%"}, {"frequency_cm-1": 152, "symmetry": "Ag", "allowed_in": "Raman", "gruneisen_parameter": 0.2, "slope_cm-1_per_GPa": 0.8, "kinetic_energy_and_motion": "O 73%"}, {"frequency_cm-1": 154, "symmetry": "Bg", "allowed_in": "Raman", "gruneisen_parameter": 0.7, "slope_cm-1_per_GPa": 2.4, "kinetic_energy_and_motion": "O 77%"}, {"frequency_cm-1": 160, "symmetry": "Ag", "allowed_in": "Raman", "gruneisen_parameter": 0.9, "slope_cm-1_per_GPa": 2.9, "kinetic_energy_and_motion": "O 56%, Ca 36%"}, {"frequency_cm-1": 160, "symmetry": "Bu", "allowed_in": "infrared", "gruneisen_parameter": 0.4, "slope_cm-1_per_GPa": 1.4, "kinetic_energy_and_motion": "O 81%"}, {"frequency_cm-1": 161, "symmetry": "Au", "allowed_in": "infrared", "gruneisen_parameter": 0.8, "slope_cm-1_per_GPa": 2.7, "kinetic_energy_and_motion": "O 73%"}, {"frequency_cm-1": 167, "symmetry": "Bg", "allowed_in": "Raman", "gruneisen_parameter": 1.3, "slope_cm-1_per_GPa": 4.4, "kinetic_energy_and_motion": "O 50%, Ca 30%, P 17%"}, {"frequency_cm-1": 168, "symmetry": "Au", "allowed_in": "infrared", "gruneisen_parameter": 1.2, "slope_cm-1_per_GPa": 4.3, "kinetic_energy_and_motion": "O 74%, Ca 18%"}, {"frequency_cm-1": 174, "symmetry": "Bu", "allowed_in": "infrared", "gruneisen_parameter": 1.27, "slope_cm-1_per_GPa": 4.6, "kinetic_energy_and_motion": "O 58%, Ca 27%"}, {"frequency_cm-1": 174, "symmetry": "Bg", "allowed_in": "Raman", "gruneisen_parameter": 0.85, "slope_cm-1_per_GPa": 3.1, "kinetic_energy_and_motion": "O 58%, Ca 28%"}, {"frequency_cm-1": 179, "symmetry": "Ag", "allowed_in": "Raman", "gruneisen_parameter": 1.53, "slope_cm-1_per_GPa": 5.7, "kinetic_energy_and_motion": "O 59%, Ca 23%, P 16%"}, {"frequency_cm-1": 207, "symmetry": "Au", "allowed_in": "infrared", "gruneisen_parameter": 2.24, "slope_cm-1_per_GPa": 9.7, "kinetic_energy_and_motion": "O 46%, Ca 30%, P 21%"}, {"frequency_cm-1": 215, "symmetry": "Ag", "allowed_in": "Raman", "gruneisen_parameter": 1.31, "slope_cm-1_per_GPa": 5.9, "kinetic_energy_and_motion": "O 60%, P 27%; shifts HPO₃ groups"}, {"frequency_cm-1": 219, "symmetry": "Bu", "allowed_in": "infrared", "gruneisen_parameter": 1.62, "slope_cm-1_per_GPa": 7.4, "kinetic_energy_and_motion": "O 67%, Ca 25%"}, {"frequency_cm-1": 224, "symmetry": "Ag", "allowed_in": "Raman", "gruneisen_parameter": 1.57, "slope_cm-1_per_GPa": 7.3, "kinetic_energy_and_motion": "O 80%; turns HPO₃ groups"}, {"frequency_cm-1": 225, "symmetry": "Ag", "allowed_in": "Raman", "gruneisen_parameter": 1.87, "slope_cm-1_per_GPa": 8.8, "kinetic_energy_and_motion": "O 57%, Ca 26%"}, {"frequency_cm-1": 226, "symmetry": "Bg", "allowed_in": "Raman", "gruneisen_parameter": 1.23, "slope_cm-1_per_GPa": 5.8, "kinetic_energy_and_motion": "O 54%, Ca 34%"}, {"frequency_cm-1": 229, "symmetry": "Bu", "allowed_in": "infrared", "gruneisen_parameter": 1.26, "slope_cm-1_per_GPa": 6.0, "kinetic_energy_and_motion": "O 69%, Ca 22%; turns HPO₃ groups"}, {"frequency_cm-1": 233, "symmetry": "Bu", "allowed_in": "infrared", "gruneisen_parameter": 1.28, "slope_cm-1_per_GPa": 6.2, "kinetic_energy_and_motion": "O 75%"}, {"frequency_cm-1": 235, "symmetry": "Au", "allowed_in": "infrared", "gruneisen_parameter": 1.56, "slope_cm-1_per_GPa": 7.7, "kinetic_energy_and_motion": "O 55%, Ca 24%, P 19%"}, {"frequency_cm-1": 237, "symmetry": "Bg", "allowed_in": "Raman", "gruneisen_parameter": 1.16, "slope_cm-1_per_GPa": 5.8, "kinetic_energy_and_motion": "O 82%; turns HPO₃ groups"}, {"frequency_cm-1": 243, "symmetry": "Bu", "allowed_in": "infrared", "gruneisen_parameter": 1.41, "slope_cm-1_per_GPa": 7.2, "kinetic_energy_and_motion": "Ca 43%, O 35%, P 20%"}, {"frequency_cm-1": 249, "symmetry": "Bg", "allowed_in": "Raman", "gruneisen_parameter": 2.49, "slope_cm-1_per_GPa": 12.9, "kinetic_energy_and_motion": "O 76%"}, {"frequency_cm-1": 260, "symmetry": "Au", "allowed_in": "infrared", "gruneisen_parameter": 1.56, "slope_cm-1_per_GPa": 8.5, "kinetic_energy_and_motion": "O 70%, Ca 23%"}, {"frequency_cm-1": 268, "symmetry": "Ag", "allowed_in": "Raman", "gruneisen_parameter": 1.63, "slope_cm-1_per_GPa": 9.1, "kinetic_energy_and_motion": "O 51%, Ca 35%"}, {"frequency_cm-1": 275, "symmetry": "Bg", "allowed_in": "Raman", "gruneisen_parameter": 1.52, "slope_cm-1_per_GPa": 8.7, "kinetic_energy_and_motion": "Ca 49%, O 41%"}, {"frequency_cm-1": 278, "symmetry": "Au", "allowed_in": "infrared", "gruneisen_parameter": 0.9, "slope_cm-1_per_GPa": 5.2, "kinetic_energy_and_motion": "O 69%, P 16%; turns HPO₃ groups"}, {"frequency_cm-1": 293, "symmetry": "Ag", "allowed_in": "Raman", "gruneisen_parameter": 1.22, "slope_cm-1_per_GPa": 7.5, "kinetic_energy_and_motion": "O 59%, Ca 35%"}, {"frequency_cm-1": 294, "symmetry": "Au", "allowed_in": "infrared", "gruneisen_parameter": 1.0, "slope_cm-1_per_GPa": 6.1, "kinetic_energy_and_motion": "O 47%, Ca 40%"}, {"frequency_cm-1": 300, "symmetry": "Bu", "allowed_in": "infrared", "gruneisen_parameter": 0.92, "slope_cm-1_per_GPa": 5.7, "kinetic_energy_and_motion": "O 77%; turns HPO₃ groups"}, {"frequency_cm-1": 303, "symmetry": "Bu", "allowed_in": "infrared", "gruneisen_parameter": 1.23, "slope_cm-1_per_GPa": 7.8, "kinetic_energy_and_motion": "Ca 54%, O 36%"}, {"frequency_cm-1": 305, "symmetry": "Bg", "allowed_in": "Raman", "gruneisen_parameter": 1.11, "slope_cm-1_per_GPa": 7.0, "kinetic_energy_and_motion": "Ca 61%, O 30%"}, {"frequency_cm-1": 351, "symmetry": "Ag", "allowed_in": "Raman", "gruneisen_parameter": 1.92, "slope_cm-1_per_GPa": 14.0, "kinetic_energy_and_motion": "O 72%, Ca 16%; shifts H₂O groups"}, {"frequency_cm-1": 352, "symmetry": "Bg", "allowed_in": "Raman", "gruneisen_parameter": 2.06, "slope_cm-1_per_GPa": 15.1, "kinetic_energy_and_motion": "O 69%, Ca 21%; shifts H₂O groups"}, {"frequency_cm-1": 357, "symmetry": "Au", "allowed_in": "infrared", "gruneisen_parameter": 2.1, "slope_cm-1_per_GPa": 15.7, "kinetic_energy_and_motion": "O 71%, Ca 21%; shifts H₂O groups"}, {"frequency_cm-1": 358, "symmetry": "Bu", "allowed_in": "infrared", "gruneisen_parameter": 1.91, "slope_cm-1_per_GPa": 14.3, "kinetic_energy_and_motion": "O 70%, Ca 23%"}, {"frequency_cm-1": 442, "symmetry": "Ag", "allowed_in": "Raman", "gruneisen_parameter": 0.17, "slope_cm-1_per_GPa": 1.6, "kinetic_energy_and_motion": "O 83%; bends HPO₃ groups"}, {"frequency_cm-1": 452, "symmetry": "Bg", "allowed_in": "Raman", "gruneisen_parameter": 0.14, "slope_cm-1_per_GPa": 1.3, "kinetic_energy_and_motion": "O 81%, P 16%; bends HPO₃ groups"}, {"frequency_cm-1": 456, "symmetry": "Au", "allowed_in": "infrared", "gruneisen_parameter": 0.16, "slope_cm-1_per_GPa": 1.6, "kinetic_energy_and_motion": "O 85%; bends HPO₃ groups"}, {"frequency_cm-1": 461, "symmetry": "Bu", "allowed_in": "infrared", "gruneisen_parameter": 0.23, "slope_cm-1_per_GPa": 2.2, "kinetic_energy_and_motion": "O 83%; bends HPO₃ groups"}, {"frequency_cm-1": 492, "symmetry": "Ag", "allowed_in": "Raman", "gruneisen_parameter": 0.45, "slope_cm-1_per_GPa": 4.6, "kinetic_energy_and_motion": "O 83%; bends HPO₃ groups"}, {"frequency_cm-1": 498, "symmetry": "Bu", "allowed_in": "infrared", "gruneisen_parameter": 0.42, "slope_cm-1_per_GPa": 4.3, "kinetic_energy_and_motion": "O 84%; bends HPO₃ groups"}, {"frequency_cm-1": 512, "symmetry": "Bg", "allowed_in": "Raman", "gruneisen_parameter": 0.49, "slope_cm-1_per_GPa": 5.2, "kinetic_energy_and_motion": "O 82%; bends HPO₃ groups"}, {"frequency_cm-1": 520, "symmetry": "Au", "allowed_in": "infrared", "gruneisen_parameter": 0.5, "slope_cm-1_per_GPa": 5.5, "kinetic_energy_and_motion": "O 86%; bends HPO₃ groups"}, {"frequency_cm-1": 554, "symmetry": "Au", "allowed_in": "infrared", "gruneisen_parameter": 0.14, "slope_cm-1_per_GPa": 1.6, "kinetic_energy_and_motion": "O 54%, P 40%; bends HPO₃ groups"}, {"frequency_cm-1": 555, "symmetry": "Bu", "allowed_in": "infrared", "gruneisen_parameter": 0.2, "slope_cm-1_per_GPa": 2.3, "kinetic_energy_and_motion": "O 55%, P 40%; bends HPO₃ groups"}, {"frequency_cm-1": 587, "symmetry": "Ag", "allowed_in": "Raman", "gruneisen_parameter": 0.23, "slope_cm-1_per_GPa": 2.8, "kinetic_energy_and_motion": "O 46%, P 30%, H 23%; bends HPO₃ groups"}, {"frequency_cm-1": 596, "symmetry": "Bg", "allowed_in": "Raman", "gruneisen_parameter": 0.17, "slope_cm-1_per_GPa": 2.1, "kinetic_energy_and_motion": "O 58%, P 38%; bends HPO₃ groups"}, {"frequency_cm-1": 645, "symmetry": "Au", "allowed_in": "infrared", "gruneisen_parameter": 0.83, "slope_cm-1_per_GPa": 11.1, "kinetic_energy_and_motion": "H 95%; turns H₂O groups"}, {"frequency_cm-1": 645, "symmetry": "Bg", "allowed_in": "Raman", "gruneisen_parameter": 0.53, "slope_cm-1_per_GPa": 7.2, "kinetic_energy_and_motion": "H 97%; turns H₂O groups"}, {"frequency_cm-1": 649, "symmetry": "Bu", "allowed_in": "infrared", "gruneisen_parameter": 0.58, "slope_cm-1_per_GPa": 7.9, "kinetic_energy_and_motion": "H 97%; turns H₂O groups"}, {"frequency_cm-1": 651, "symmetry": "Ag", "allowed_in": "Raman", "gruneisen_parameter": 0.78, "slope_cm-1_per_GPa": 10.6, "kinetic_energy_and_motion": "H 78%, O 17%; turns H₂O groups"}, {"frequency_cm-1": 696, "symmetry": "Bu", "allowed_in": "infrared", "gruneisen_parameter": 0.59, "slope_cm-1_per_GPa": 8.6, "kinetic_energy_and_motion": "H 96%; turns H₂O groups"}, {"frequency_cm-1": 700, "symmetry": "Ag", "allowed_in": "Raman", "gruneisen_parameter": 1.09, "slope_cm-1_per_GPa": 15.9, "kinetic_energy_and_motion": "H 93%; turns H₂O groups"}, {"frequency_cm-1": 705, "symmetry": "Au", "allowed_in": "infrared", "gruneisen_parameter": 0.68, "slope_cm-1_per_GPa": 10.1, "kinetic_energy_and_motion": "H 95%; turns H₂O groups"}, {"frequency_cm-1": 709, "symmetry": "Au", "allowed_in": "infrared", "gruneisen_parameter": 1.16, "slope_cm-1_per_GPa": 17.1, "kinetic_energy_and_motion": "H 95%; turns H₂O groups"}, {"frequency_cm-1": 712, "symmetry": "Bg", "allowed_in": "Raman", "gruneisen_parameter": 0.81, "slope_cm-1_per_GPa": 12.1, "kinetic_energy_and_motion": "H 96%; turns H₂O groups"}, {"frequency_cm-1": 749, "symmetry": "Bu", "allowed_in": "infrared", "gruneisen_parameter": 1.12, "slope_cm-1_per_GPa": 17.4, "kinetic_energy_and_motion": "H 89%; turns H₂O groups"}, {"frequency_cm-1": 757, "symmetry": "Ag", "allowed_in": "Raman", "gruneisen_parameter": 0.72, "slope_cm-1_per_GPa": 11.4, "kinetic_energy_and_motion": "H 96%; turns H₂O groups"}, {"frequency_cm-1": 782, "symmetry": "Bg", "allowed_in": "Raman", "gruneisen_parameter": 0.98, "slope_cm-1_per_GPa": 16.0, "kinetic_energy_and_motion": "H 93%; turns H₂O groups"}, {"frequency_cm-1": 984, "symmetry": "Bu", "allowed_in": "infrared", "gruneisen_parameter": 0.26, "slope_cm-1_per_GPa": 5.4, "kinetic_energy_and_motion": "O 80%; stretches P–O"}, {"frequency_cm-1": 985, "symmetry": "Bg", "allowed_in": "Raman", "gruneisen_parameter": 0.26, "slope_cm-1_per_GPa": 5.2, "kinetic_energy_and_motion": "O 76%; stretches P–O symmetrically"}, {"frequency_cm-1": 986, "symmetry": "Au", "allowed_in": "infrared", "gruneisen_parameter": 0.25, "slope_cm-1_per_GPa": 5.1, "kinetic_energy_and_motion": "O 81%; stretches P–O"}, {"frequency_cm-1": 993, "symmetry": "Ag", "allowed_in": "Raman", "gruneisen_parameter": 0.09, "slope_cm-1_per_GPa": 1.9, "kinetic_energy_and_motion": "O 56%, H 37%; stretches P–O symmetrically"}, {"frequency_cm-1": 1001, "symmetry": "Au", "allowed_in": "infrared", "gruneisen_parameter": -0.07, "slope_cm-1_per_GPa": -1.5, "kinetic_energy_and_motion": "H 86%; bends HPO₃ groups"}, {"frequency_cm-1": 1001, "symmetry": "Bu", "allowed_in": "infrared", "gruneisen_parameter": -0.07, "slope_cm-1_per_GPa": -1.5, "kinetic_energy_and_motion": "H 86%; bends HPO₃ groups"}, {"frequency_cm-1": 1003, "symmetry": "Bg", "allowed_in": "Raman", "gruneisen_parameter": -0.01, "slope_cm-1_per_GPa": -0.3, "kinetic_energy_and_motion": "H 79%, O 19%; bends HPO₃ groups"}, {"frequency_cm-1": 1003, "symmetry": "Ag", "allowed_in": "Raman", "gruneisen_parameter": 0.06, "slope_cm-1_per_GPa": 1.3, "kinetic_energy_and_motion": "H 56%, O 38%; bends HPO₃ groups"}, {"frequency_cm-1": 1025, "symmetry": "Ag", "allowed_in": "Raman", "gruneisen_parameter": 0.29, "slope_cm-1_per_GPa": 6.2, "kinetic_energy_and_motion": "O 54%, P 42%; stretches P–O antisymmetrically"}, {"frequency_cm-1": 1031, "symmetry": "Au", "allowed_in": "infrared", "gruneisen_parameter": 0.23, "slope_cm-1_per_GPa": 5.0, "kinetic_energy_and_motion": "O 55%, P 42%; stretches P–O antisymmetrically"}, {"frequency_cm-1": 1054, "symmetry": "Bg", "allowed_in": "Raman", "gruneisen_parameter": 0.17, "slope_cm-1_per_GPa": 3.8, "kinetic_energy_and_motion": "H 75%; bends HPO₃ groups"}, {"frequency_cm-1": 1056, "symmetry": "Bu", "allowed_in": "infrared", "gruneisen_parameter": 0.19, "slope_cm-1_per_GPa": 4.1, "kinetic_energy_and_motion": "H 67%, O 18%; bends HPO₃ groups"}, {"frequency_cm-1": 1057, "symmetry": "Ag", "allowed_in": "Raman", "gruneisen_parameter": 0.15, "slope_cm-1_per_GPa": 3.4, "kinetic_energy_and_motion": "H 87%; bends HPO₃ groups"}, {"frequency_cm-1": 1057, "symmetry": "Bu", "allowed_in": "infrared", "gruneisen_parameter": 0.19, "slope_cm-1_per_GPa": 4.1, "kinetic_energy_and_motion": "O 40%, P 32%, H 28%; stretches P–O antisymmetrically"}, {"frequency_cm-1": 1058, "symmetry": "Au", "allowed_in": "infrared", "gruneisen_parameter": 0.17, "slope_cm-1_per_GPa": 3.7, "kinetic_energy_and_motion": "H 91%; bends HPO₃ groups"}, {"frequency_cm-1": 1067, "symmetry": "Bg", "allowed_in": "Raman", "gruneisen_parameter": 0.25, "slope_cm-1_per_GPa": 5.6, "kinetic_energy_and_motion": "O 46%, P 33%, H 21%; stretches P–O antisymmetrically"}, {"frequency_cm-1": 1104, "symmetry": "Ag", "allowed_in": "Raman", "gruneisen_parameter": 0.12, "slope_cm-1_per_GPa": 2.8, "kinetic_energy_and_motion": "O 60%, P 38%; stretches P–O antisymmetrically"}, {"frequency_cm-1": 1109, "symmetry": "Bu", "allowed_in": "infrared", "gruneisen_parameter": 0.14, "slope_cm-1_per_GPa": 3.2, "kinetic_energy_and_motion": "O 59%, P 40%; stretches P–O antisymmetrically"}, {"frequency_cm-1": 1127, "symmetry": "Bg", "allowed_in": "Raman", "gruneisen_parameter": 0.14, "slope_cm-1_per_GPa": 3.4, "kinetic_energy_and_motion": "O 57%, P 42%; stretches P–O antisymmetrically"}, {"frequency_cm-1": 1150, "symmetry": "Au", "allowed_in": "infrared", "gruneisen_parameter": 0.17, "slope_cm-1_per_GPa": 4.1, "kinetic_energy_and_motion": "O 54%, P 45%; stretches P–O antisymmetrically"}, {"frequency_cm-1": 1673, "symmetry": "Bu", "allowed_in": "infrared", "gruneisen_parameter": 0.09, "slope_cm-1_per_GPa": 3.1, "kinetic_energy_and_motion": "H 94%; bends H₂O groups"}, {"frequency_cm-1": 1676, "symmetry": "Ag", "allowed_in": "Raman", "gruneisen_parameter": 0.07, "slope_cm-1_per_GPa": 2.6, "kinetic_energy_and_motion": "H 94%; bends H₂O groups"}, {"frequency_cm-1": 1677, "symmetry": "Au", "allowed_in": "infrared", "gruneisen_parameter": 0.1, "slope_cm-1_per_GPa": 3.5, "kinetic_energy_and_motion": "H 93%; bends H₂O groups"}, {"frequency_cm-1": 1687, "symmetry": "Bg", "allowed_in": "Raman", "gruneisen_parameter": 0.1, "slope_cm-1_per_GPa": 3.5, "kinetic_energy_and_motion": "H 94%; bends H₂O groups"}, {"frequency_cm-1": 2491, "symmetry": "Bu", "allowed_in": "infrared", "gruneisen_parameter": 0.23, "slope_cm-1_per_GPa": 12.0, "kinetic_energy_and_motion": "H 97%; stretches P–H"}, {"frequency_cm-1": 2492, "symmetry": "Au", "allowed_in": "infrared", "gruneisen_parameter": 0.23, "slope_cm-1_per_GPa": 12.0, "kinetic_energy_and_motion": "H 97%; stretches P–H"}, {"frequency_cm-1": 2494, "symmetry": "Bg", "allowed_in": "Raman", "gruneisen_parameter": 0.23, "slope_cm-1_per_GPa": 11.8, "kinetic_energy_and_motion": "H 97%; stretches P–H"}, {"frequency_cm-1": 2495, "symmetry": "Ag", "allowed_in": "Raman", "gruneisen_parameter": 0.23, "slope_cm-1_per_GPa": 11.7, "kinetic_energy_and_motion": "H 97%; stretches P–H"}, {"frequency_cm-1": 3384, "symmetry": "Ag", "allowed_in": "Raman", "gruneisen_parameter": -0.32, "slope_cm-1_per_GPa": -22.8, "kinetic_energy_and_motion": "H 94%; stretches O–H"}, {"frequency_cm-1": 3389, "symmetry": "Au", "allowed_in": "infrared", "gruneisen_parameter": -0.31, "slope_cm-1_per_GPa": -21.9, "kinetic_energy_and_motion": "H 95%; stretches O–H"}, {"frequency_cm-1": 3394, "symmetry": "Bg", "allowed_in": "Raman", "gruneisen_parameter": -0.32, "slope_cm-1_per_GPa": -23.0, "kinetic_energy_and_motion": "H 94%; stretches O–H"}, {"frequency_cm-1": 3403, "symmetry": "Bu", "allowed_in": "infrared", "gruneisen_parameter": -0.27, "slope_cm-1_per_GPa": -19.0, "kinetic_energy_and_motion": "H 95%; stretches O–H"}, {"frequency_cm-1": 3438, "symmetry": "Ag", "allowed_in": "Raman", "gruneisen_parameter": -0.24, "slope_cm-1_per_GPa": -17.3, "kinetic_energy_and_motion": "H 94%; stretches O–H"}, {"frequency_cm-1": 3442, "symmetry": "Bu", "allowed_in": "infrared", "gruneisen_parameter": -0.27, "slope_cm-1_per_GPa": -19.4, "kinetic_energy_and_motion": "H 93%; stretches O–H antisymmetrically"}, {"frequency_cm-1": 3446, "symmetry": "Bg", "allowed_in": "Raman", "gruneisen_parameter": -0.21, "slope_cm-1_per_GPa": -15.2, "kinetic_energy_and_motion": "H 94%; stretches O–H"}, {"frequency_cm-1": 3447, "symmetry": "Au", "allowed_in": "infrared", "gruneisen_parameter": -0.24, "slope_cm-1_per_GPa": -17.2, "kinetic_energy_and_motion": "H 94%; stretches O–H"}], "bulk_modulus_GPa": 48, "percent_change_of_axes_for_1_percent_of_volume": {"a": 0.65, "b": 0.25, "c": 0.14}}, "ground_state": {"method": "r²SCAN+rVV10", "program": "dft", "energy_above_hull_meV_per_atom": 18, "magnetic_order": "none"}, "notes_on_the_results": {"notes": ["In its harmonic spectrum, by frozen waves, a mode at Γ or on the zone's boundary is too soft, beside the calculation's noise, to be sure of its frequency or that it's real."]}, "run_times": {"this_property": ["r²SCAN+rVV10 relaxation in a fixed cell, 7 runs (36 atoms, 120 k-points): from 17 s (1 step) to 51 s (7 steps) on 16 vCPUs (AMD EPYC), summing to 3.9 min.", "r²SCAN+rVV10 finite-difference Γ-point phonons with their ground state, 3 runs (36 atoms, 24 k-points): 4.8 to 5.2 min each on 16 vCPUs (Intel Xeon), summing to 15 min.", "Together these used 5.1 vCPU-hours."]}}